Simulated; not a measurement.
{"formula": "KLuTa6Cl18", "space_group": "R3", "property": "electric field gradients and quadrupole couplings", "method": {"name": "r²SCAN", "program": "dft", "known_error": "In our tests on 74 crystals, 83 quadrupole couplings of various elements lay typically 10% from the measured ones, and within 25% four times in five, though small ones can be far off."}, "notes": ["The gradients are for atoms at rest. Vzz is the tensor's principal value of largest size. A coupling is the size of eQVzz/h, for the isotope's tabulated quadrupole moment Q (Stone, IAEA, INDC(NDS)-0833, 2021). A site's number counts its element's sites in the structure's order.", "Spin–orbit coupling is left out, which can move the gradients at and beside Lu and Ta. In our tests it moved some heavy elements' by next to nothing, and Bi's in Bi₂Se₃ by over half.", "The remaining notes are on the crystal's structure and ground state.", "The gap of a halide in r²SCAN is typically 25 to 35% too narrow, by our tests.", "With spin–orbit coupling a gap in r²SCAN is usually too narrow, so it needn't be nearer the real one than the gap without."], "structure": {"cell": {"a": 9.332, "c": 25.333}, "sites": [["K", "3a", 0, 0, 0.0033], ["Lu", "3a", 0, 0, 0.2795], ["Ta", "9b", 0.0428, 0.1951, 0.8269], ["Ta", "9b", 0.1819, 0.7106, 0.4013], ["Cl", "9b", 0.0203, 0.2373, 0.2217], ["Cl", "9b", 0.0518, 0.2336, 0.6701], ["Cl", "9b", 0.0514, 0.2514, 0.4481], ["Cl", "9b", 0.1177, 0.6913, 0.0064], ["Cl", "9b", 0.1337, 0.7172, 0.7799], ["Cl", "9b", 0.1514, 0.718, 0.5581]], "relaxed_in": "r²SCAN", "starting_structure": "a guess, made by putting other elements into another crystal's structure, and relaxing or resizing it with learned potentials"}, "values": {"sites": {"K": {"Vzz_1e21_V_per_m2": -0.048, "asymmetry": 0.0, "isotope": "39K", "quadrupole_coupling_size_MHz": 0.07, "highest_NQR_line_MHz": 0.035}, "Lu": {"Vzz_1e21_V_per_m2": -1.35, "asymmetry": 0.0, "isotope": "175Lu", "quadrupole_coupling_size_MHz": 114, "highest_NQR_line_MHz": 24.4}, "Ta1": {"Vzz_1e21_V_per_m2": -11.4, "asymmetry": 0.26, "isotope": "181Ta", "quadrupole_coupling_size_MHz": 873, "highest_NQR_line_MHz": 186}, "Ta2": {"Vzz_1e21_V_per_m2": -9.87, "asymmetry": 0.31, "isotope": "181Ta", "quadrupole_coupling_size_MHz": 757, "highest_NQR_line_MHz": 161}, "Cl1": {"Vzz_1e21_V_per_m2": 11.4, "asymmetry": 0.25, "Vzz_axis": "at 29° to its shortest bond (to Lu)", "isotope": "35Cl", "quadrupole_coupling_size_MHz": 22.5, "highest_NQR_line_MHz": 11.3}, "Cl2": {"Vzz_1e21_V_per_m2": -9.32, "asymmetry": 0.68, "Vzz_axis": "at 87° to its shortest bond (to Ta)", "isotope": "35Cl", "quadrupole_coupling_size_MHz": 18.4, "highest_NQR_line_MHz": 9.89}, "Cl3": {"Vzz_1e21_V_per_m2": -9.87, "asymmetry": 0.61, "Vzz_axis": "at 89° to its shortest bond (to Ta)", "isotope": "35Cl", "quadrupole_coupling_size_MHz": 19.5, "highest_NQR_line_MHz": 10.3}, "Cl4": {"Vzz_1e21_V_per_m2": 10.6, "asymmetry": 0.51, "Vzz_axis": "at 29° to its shortest bond (to Lu)", "isotope": "35Cl", "quadrupole_coupling_size_MHz": 20.9, "highest_NQR_line_MHz": 10.9}, "Cl5": {"Vzz_1e21_V_per_m2": -9.55, "asymmetry": 0.7, "Vzz_axis": "at 86° to its shortest bond (to Ta)", "isotope": "35Cl", "quadrupole_coupling_size_MHz": 18.9, "highest_NQR_line_MHz": 10.2}, "Cl6": {"Vzz_1e21_V_per_m2": -8.68, "asymmetry": 0.75, "Vzz_axis": "at 88° to its shortest bond (to Ta)", "isotope": "35Cl", "quadrupole_coupling_size_MHz": 17.2, "highest_NQR_line_MHz": 9.35}}}, "ground_state": {"method": "r²SCAN", "program": "dft", "energy_above_hull_meV_per_atom": 0, "magnetic_order": "none"}, "notes_on_the_results": {"notes": ["By Löwdin's projections, Cl1's p orbital along the axis of Vzz holds 1.72 electrons, and the two across it 1.89 each on average; Cl3's p orbital along the axis of Vzz holds 1.88 electrons, and the two across it 1.71 each on average; Cl4's p orbital along the axis of Vzz holds 1.73 electrons, and the two across it 1.89 each on average. These counts move charge from anions to cations, so they compare only between sites with like neighbours, and to about 0.03 electron. In our tests an imbalance of under 0.2 electron followed the gradient poorly."]}, "run_times": {"this_property": ["r²SCAN single point with electric field gradients (26 atoms, 4×4×4 k-mesh): 21 s on 16 vCPUs (AMD EPYC).", "r²SCAN single point (26 atoms, 4×4×4 k-mesh): 23 s on 16 vCPUs (Intel Xeon).", "Together these used 12 vCPU-minutes."]}}